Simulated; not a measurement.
{"formula": "Mg4Te3Se", "space_group": "P-4m2", "property": "relaxed structure and formation energy", "method": {"name": "r²SCAN+rVV10", "program": "dft", "known_error": "On compounds with a large volume per atom in our tests, it missed measured formation enthalpies by 0.06 eV per atom and volumes by 1.7% on average. Its competing phases and elements may have used any of our builds. Put on one zero, their energies agreed within 0.13 meV per atom in nine of ten, but about one magnetic run in fifty ended in another state."}, "notes": ["A learned potential took the relaxation's first steps, and DFT finished it. No distortion of lower symmetry was looked for, except any that an order of spins or orbitals brings, so the crystal may be unstable against one.", "The values with spin–orbit coupling rest on a further run, with no atom moved. All the others leave it out.", "The hull is built from a list of measured and predicted phases of these elements, in the same method. Most of those were relaxed by a learned potential and then loosely by DFT, which in a few left the potential's cell as it was.", "A label such as Mg1 counts that element's sites, in the structure's order.", "The formation energy is relative to hcp Mg, trigonal Te and trigonal Se.", "Our list of phases has no other structure of this formula, so none was compared.", "The relaxed crystal is itself among the listed phases, one from the Materials Project.", "The gap in r²SCAN+rVV10 is typically 20 to 30% too narrow, by our tests.", "With spin–orbit coupling a gap in r²SCAN+rVV10 is usually too narrow, so it needn't be nearer the real one than the gap without."], "values": {"formation_energy_eV_per_atom": -1.121, "energy_above_hull_meV_per_atom": 19, "cohesive_energy_eV_per_atom": 3.31, "band_gap_eV": 2.76, "gap_is_direct": true, "least_direct_gap_eV": 2.76, "density_g_per_cm3": 3.7, "volume_Å3_per_atom": 31.39, "magnetic_order": "none", "formation_energy_with_spin_orbit_eV_per_atom": -1.114, "band_gap_with_spin_orbit_eV": 2.51, "least_direct_gap_with_spin_orbit_eV": 2.51, "dimensions_of_bonding": 3, "is_polar": false, "nearest_neighbours_Å": {"Mg–Se": 2.61, "Mg–Te": 2.77}, "neighbours": {"Mg1": "4 Te at 2.78 Å [MgTe₄ tetrahedron]", "Mg2": "2 Se at 2.61 Å and 2 Te at 2.77 Å [MgSe₂Te₂ tetrahedron, angles 108 to 118°]", "Te1": "4 Mg at 2.78 Å", "Te2": "4 Mg (2 at 2.77 and 2 at 2.78 Å)", "Se": "4 Mg at 2.61 Å"}, "lowest_mixture_of_other_formulas": [{"formula": "MgTe", "space_group": "P6_3mc", "share_of_atoms": 0.75, "formation_energy_eV_per_atom": -1.029, "structure_is_from": "the Materials Project"}, {"formula": "MgSe", "space_group": "Fm-3m", "share_of_atoms": 0.25, "formation_energy_eV_per_atom": -1.473, "structure_is_from": "the Materials Project"}], "energy_above_that_mixture_meV_per_atom": 19}, "structure": {"cell": {"a": 4.476, "c": 12.533}, "sites": [["Mg", "2g", 0, 0.5, 0.1314], ["Mg", "2g", 0, 0.5, 0.6074], ["Te", "1a", 0, 0, 0], ["Te", "2f", 0.5, 0.5, 0.2623], ["Se", "1d", 0, 0, 0.5]], "relaxed_in": "r²SCAN+rVV10", "before_relaxation": {"source": "a calculated one from the Materials Project", "space_group": "P-4m2", "cell": {"a": 4.487, "c": 12.638}, "sites": [["Mg", "2g", 0, 0.5, 0.1307], ["Mg", "2g", 0, 0.5, 0.6079], ["Te", "1a", 0, 0, 0], ["Te", "2f", 0.5, 0.5, 0.2616], ["Se", "1d", 0, 0, 0.5]]}}, "notes_on_the_results": {"notes": ["Through its 4 Te, Mg1 shares corners with 12 Mg (Mg–Te–Mg 107 to 111°). Through its 2 Te and 2 Se, Mg2 shares corners with 12 Mg (Mg–Se/Te–Mg 105 to 118°).", "No moments survive from a start with parallel spins.", "The band gap is direct, at Γ."]}, "run_times": {"relaxation_and_ground_state": ["r²SCAN+rVV10 single point, 3 runs (8 atoms): from 6 s (32 k-points) to 12 s (144 k-points) on 4 vCPUs (AMD EPYC), summing to 29 s.", "r²SCAN+rVV10 relaxation (8 atoms, 36 k-points, 4 steps): 15 s on 4 vCPUs (AMD EPYC).", "r²SCAN+rVV10 single point with band energies, 2 runs (8 atoms, 36 k-points): 7 s (bands at 3 k-points) and 12 s (bands at 42 k-points) on 4 vCPUs (AMD EPYC).", "r²SCAN+rVV10+SOC single point with band energies, 2 runs (8 atoms, 32 k-points): 9 s (with a search for the band edges over many further k-points) and 10 s (bands at 9 k-points) on 16 vCPUs (AMD EPYC).", "Together these used 9.3 vCPU-minutes."]}}